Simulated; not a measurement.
{"material": "amorphous Ge₃₄Si₂₃Se₄₃", "family": "selector and phase-change alloys", "design": {"base": "Se", "second": "Ge", "second_percent": 34, "third": "Si", "third_percent": 23, "fourth": null, "fourth_percent": 0}, "nominal_atomic_percent": {"Ge": 34.0, "Se": 43.0, "Si": 23.0}, "method": "One cell of this glass, which learned potentials quenched from the melt and DFT then relaxed. One cell's values scatter about the glass's. The melts were cooled under a load, which was chosen to bring six trial glasses near their measured densities. So fast a quench leaves more disorder than a real glass has, and the composition may really crystallise or unmix. VASP then calculated the cells in r²SCAN+rVV10 at one k-point, without spin. A cell counts as relaxed if no force is over 0.15 eV/Å. A learned potential proposes how the ions follow a strain or a field, and directions in which it slides are pinned. That can leave one cell's modulus a fifth too high. The moduli are Voigt's averages, an upper bound. Neighbours are counted within 0.4 Å of the sum of their covalent radii but not across four-membered rings, and their means are over the atoms. The mean bond length averages each kind of bond's median. The formation energy is from the elements' crystals and molecules, whose runs had their own cutoff and k-meshes, with no correction. The electrons' responses are plain r²SCAN's. The spectrum is of independent electrons on a finer mesh, with the empty bands raised by HSE06's shift. Tauc's line is fitted where α is 100,000 to 400,000 per cm. The index is at 1550 nm, from that spectrum alone. The index leaves out the defects' absorption, below the Tauc gap or under 0.25 eV in r²SCAN. A nearly gapless cell's index can be a fifth from the others'.", "check_against_measurements": {"summary": "Against measurements on chalcogenide films and glasses, this method's mean error, and its root-mean-square error in a change, were: density 3% low and 4% (32 cases, and 1 with no value); Young's modulus 14% low and 20% (32 cases); index 7% high and 11% (18 cases); dielectric constant κ 4% high and 24% (8 cases, and 2 with no value); Tauc gap 22% low and 29% (27 cases). Over amorphous materials of all sorts, they were 1% high and 2% for 50 bond lengths, and 1% high and 13% for 53 coordination numbers. Between like materials the Tauc gap did no better than predicting no change. There were too few cases to judge dielectric constant κ. No formation energy or thermal conductivity was compared.", "properties": {"density": {"bar": "met", "least_change_taken_as_resolved": "10%"}, "Young's modulus": {"bar": "missed, with an error in a change of 20%, against a bar of 13% and 44% for predicting no change", "least_change_taken_as_resolved": "22%"}, "refractive index": {"bar": "missed, with an error in a change of 11%, against a bar of 3.5% and 22% for predicting no change", "least_change_taken_as_resolved": "13%"}, "mean bond length": {"bar": "missed, with an error in a change of 2.7% among films, against a bar of 2% and 22% for predicting no change", "least_change_taken_as_resolved": "4%"}, "mean coordination number": {"bar": "missed, with an error in a change of 13% (15% among films), against a bar of 10% and 69% for predicting no change", "least_change_taken_as_resolved": "17%"}}, "failed": {"Tauc gap, between like materials": "an error in a change of 29%, against a bar of 9% and 24% for predicting no change"}}, "atoms_in_the_cell": {"Ge": 34, "Se": 43, "Si": 23}, "density_g_per_cm3": 4.243, "youngs_modulus_gpa": 42.452, "mean_coordination": 3.12, "mean_bond_length_angstrom": 2.405, "formation_energy_ev_per_atom": -0.13, "static_dielectric_constant": 15.842, "refractive_index": 3.285, "tauc_gap_ev": 1.08, "bulk_modulus_gpa": 30.529, "shear_modulus_gpa": 16.737, "electronic_dielectric_constant": 9.798, "hse06_gap_between_levels_at_gamma_ev": 1.03, "failures": [], "structure_from_the_learned_potential": {"cubic_cell_side_angstrom": 13.732, "positions_angstrom": {"Ge": [[13.161, 1.499, 12.558], [9.429, 9.837, 10.537], [12.435, 8.556, 1.031], [4.874, 6.037, 1.718], [11.202, 11.224, 11.698], [2.924, 12.803, 0.302], [10.819, 1.829, 7.095], [13.586, 11.793, 11.101], [5.439, 5.711, 8.908], [0.588, 13.059, 13.081], [7.867, 10.345, 12.522], [6.689, 1.901, 8.808], [13.019, 4.439, 8.884], [0.559, 12.737, 3.229], [11.881, 6.34, 5.943], [7.039, 0.887, 6.609], [2.84, 11.969, 2.68], [8.469, 12.308, 2.225], [7.081, 6.793, 6.184], [7.171, 0.026, 0.736], [7.431, 4.248, 8.817], [6.586, 12.48, 12.422], [7.475, 0.096, 10.501], [8.363, 2.132, 0.066], [0.508, 5.934, 5.191], [6.762, 11.677, 3.879], [11.226, 10.59, 0.358], [7.849, 2.575, 5.004], [12.876, 12.246, 1.197], [3.11, 9.488, 2.977], [12.434, 6.401, 13.447], [10.607, 1.818, 12.388], [8.208, 4.586, 6.509], [8.923, 10.073, 1.158]], "Se": [[10.583, 3.227, 10.452], [7.538, 10.855, 5.969], [4.525, 4.136, 3.338], [9.972, 13.527, 11.205], [13.083, 13.19, 9.203], [2.947, 7.014, 3.21], [3.67, 4.281, 9.709], [10.602, 12.659, 6.968], [10.296, 5.336, 0.311], [10.538, 7.678, 11.341], [13.498, 5.795, 2.058], [7.281, 7.685, 3.962], [7.941, 3.822, 1.738], [4.095, 8.502, 12.268], [1.165, 6.13, 7.702], [3.979, 2.59, 6.196], [1.071, 9.974, 7.917], [4.684, 9.692, 8.824], [4.856, 6.15, 6.625], [10.594, 4.552, 7.026], [7.045, 6.724, 13.078], [0.244, 8.439, 4.781], [3.569, 1.347, 0.844], [0.596, 2.791, 10.779], [11.309, 3.48, 3.349], [7.616, 11.89, 9.104], [10.478, 9.981, 4.266], [7.094, 3.014, 11.982], [0.042, 3.082, 0.495], [13.471, 2.479, 7.264], [4.181, 9.569, 5.173], [0.358, 7.995, 10.693], [3.418, 0.459, 11.139], [0.615, 1.349, 3.74], [3.492, 12.777, 7.41], [5.11, 9.43, 1.562], [2.992, 5.488, 0.004], [1.11, 8.872, 0.614], [13.529, 11.921, 5.325], [10.613, 6.779, 3.988], [11.583, 7.977, 7.736], [11.381, 0.459, 1.5], [7.924, 8.037, 8.122]], "Si": [[11.309, 12.005, 4.833], [3.615, 10.18, 10.809], [1.288, 10.035, 10.207], [1.67, 6.707, 1.303], [9.147, 6.194, 12.284], [0.018, 7.997, 8.403], [4.737, 0.409, 5.984], [8.64, 4.354, 10.879], [2.951, 0.688, 8.902], [8.266, 12.645, 7.069], [4.778, 13.09, 3.83], [4.208, 12.204, 11.997], [10.166, 1.897, 4.642], [5.42, 0.86, 2.129], [4.341, 2.472, 8.493], [6.343, 2.849, 3.055], [6.086, 8.01, 9.534], [12.806, 2.147, 2.315], [10.191, 13.565, 3.443], [12.09, 8.474, 3.47], [5.898, 9.495, 3.69], [0.671, 1.256, 9.035], [6.39, 8.53, 11.831]]}}, "structure_relaxed_by_dft": {"cubic_cell_side_angstrom": 13.659, "positions_angstrom": {"Ge": [[13.105, 1.556, 12.511], [9.343, 9.749, 10.375], [12.365, 8.531, 1.048], [4.817, 5.974, 1.636], [11.108, 11.127, 11.573], [2.893, 12.813, 0.278], [10.761, 1.809, 7.173], [13.498, 11.76, 11.056], [5.415, 5.665, 8.88], [0.57, 13.05, 13.023], [7.849, 10.259, 12.458], [6.703, 1.851, 8.725], [12.997, 4.459, 8.873], [0.562, 12.676, 3.186], [11.835, 6.219, 5.915], [6.989, 0.796, 6.536], [2.829, 11.945, 2.62], [8.495, 12.191, 2.239], [7.005, 6.776, 6.121], [7.214, 0.005, 0.739], [7.423, 4.219, 8.756], [6.558, 12.382, 12.384], [7.406, 0.092, 10.459], [8.365, 2.121, 0.058], [0.557, 5.9, 5.105], [6.726, 11.592, 3.828], [11.162, 10.56, 0.34], [7.813, 2.506, 4.971], [12.762, 12.229, 1.197], [3.006, 9.445, 2.775], [12.351, 6.381, 13.323], [10.56, 1.779, 12.314], [8.117, 4.558, 6.408], [8.893, 9.915, 1.177]], "Se": [[10.628, 3.35, 10.519], [7.387, 10.728, 5.941], [4.605, 4.17, 3.378], [9.925, 13.496, 11.005], [12.989, 13.193, 9.178], [2.955, 6.954, 3.172], [3.666, 4.202, 9.664], [10.532, 12.527, 7.012], [10.205, 5.446, 0.434], [10.535, 7.62, 11.305], [13.373, 5.78, 2.153], [7.135, 7.586, 3.868], [7.951, 3.831, 1.714], [4.025, 8.344, 12.129], [1.162, 6.048, 7.709], [3.98, 2.557, 6.121], [0.979, 9.921, 7.885], [4.65, 9.639, 8.762], [4.789, 6.135, 6.601], [10.479, 4.503, 7.043], [6.99, 6.705, 13.055], [0.267, 8.413, 4.791], [3.615, 1.439, 0.753], [0.684, 2.809, 10.757], [11.316, 3.483, 3.492], [7.547, 11.792, 9.094], [10.43, 9.912, 4.362], [7.061, 2.981, 11.911], [13.571, 3.231, 0.462], [13.414, 2.467, 7.199], [4.039, 9.6, 5.047], [0.339, 7.986, 10.718], [3.637, 0.462, 11.006], [0.771, 1.376, 3.557], [3.368, 12.68, 7.265], [5.064, 9.44, 1.443], [2.885, 5.381, 13.616], [1.144, 8.836, 0.675], [13.493, 11.957, 5.324], [10.51, 6.748, 4.023], [11.506, 7.806, 7.768], [11.278, 0.529, 1.533], [7.876, 8.003, 8.086]], "Si": [[11.272, 11.941, 4.862], [3.579, 10.111, 10.748], [1.268, 10.01, 10.163], [1.629, 6.589, 1.328], [9.086, 6.192, 12.266], [0.005, 7.92, 8.429], [4.684, 0.37, 5.887], [8.606, 4.371, 10.848], [2.96, 0.646, 8.823], [8.211, 12.491, 7.033], [4.755, 13.01, 3.738], [4.186, 12.093, 11.971], [10.153, 1.867, 4.712], [5.422, 0.873, 2.065], [4.358, 2.415, 8.419], [6.36, 2.814, 3.019], [6.04, 7.955, 9.503], [12.738, 2.186, 2.307], [10.147, 13.49, 3.485], [12.018, 8.434, 3.495], [5.792, 9.431, 3.611], [0.703, 1.289, 8.993], [6.333, 8.49, 11.783]]}}, "run_times": ["melt and quench on a learned NEP in LAMMPS, and an anneal on PET-MAD-S 1.6, 6 runs (100 atoms): 1,174 to 1,464 s each on 4 vCPUs (AMD EPYC).", "r²SCAN+rVV10 relaxation in VASP, 6 runs (100 atoms): 364 to 1,359 s each on 16 vCPUs (AMD EPYC, Intel Xeon).", "r²SCAN response to a field in VASP, 3 runs (100 atoms): 973 to 4,907 s each on 16 vCPUs (AMD EPYC, Intel Xeon).", "r²SCAN+rVV10 force constants in VASP, 3 runs (100 atoms): 519 to 709 s each on 16 vCPUs (AMD EPYC).", "r²SCAN+rVV10 elastic constants in VASP, 6 runs (100 atoms): 682 to 942 s each on 16 vCPUs (AMD EPYC, Intel Xeon).", "HSE06 levels in VASP, 4 runs (100 atoms): 114 to 187 s each on 16 vCPUs (AMD EPYC, Intel Xeon).", "r²SCAN optical spectrum in VASP, 4 runs (100 atoms): 307 to 942 s each on 16 vCPUs (Intel Xeon).", "r²SCAN response to a field in VASP, with no result: 48 s on 16 vCPUs (Intel Xeon)."]}